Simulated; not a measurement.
{"formula": "LaCu2ZnGa", "space_group": "I-4m2", "property": "plasma frequency and Fermi velocity", "method": {"name": "r²SCAN", "program": "The DFT code and BoltzTraP2 26.3.1", "known_error": "In our tests on 28 metals, its plasma frequencies missed the measured ones by 13% in the median and were mostly too high, most of all in the magnets Fe and FeSn, at 1.7 and 2.6 times the measured."}, "notes": ["BoltzTraP2 interpolated the bands from 210 irreducible k-points. The sums over the Fermi surface are at 300 K, without spin–orbit coupling. The plasma frequency is Drude's, unscreened. All electrons are taken to have one mean free path λ, which isn't calculated. Correlations that make electrons heavier are left out."], "values": {"plasma_frequency_eV": 4.77, "rms_fermi_velocity_1e5_m_per_s": 4.48, "resistivity_times_mean_free_path_1e-16_ohm_m2": 11.1, "lowest_plasma_frequency_eV": 3.91, "highest_plasma_frequency_eV": 5.15, "resistivity_times_mean_free_path_along_best_axis_1e-16_ohm_m2": 9.47, "resistivity_times_mean_free_path_along_worst_axis_1e-16_ohm_m2": 16.7}, "structure": {"cell": {"a": 4.217, "c": 10.258}, "sites": [["La", "2a", 0, 0, 0], ["Cu", "4e", 0, 0, 0.3796], ["Zn", "2c", 0, 0.5, 0.25], ["Ga", "2d", 0, 0.5, 0.75]], "relaxed_in": "r²SCAN", "starting_structure": "a calculated one from the Alexandria database"}, "ground_state": {"method": "r²SCAN", "program": "dft", "energy_above_hull_meV_per_atom": 61, "magnetic_order": "none"}, "notes_on_the_results": {"notes": ["The plasma frequency is 5.15 eV in the ab plane and 3.91 along c, with a root mean square of 4.77. On their own k-mesh, these sums have 0.79 states per eV and atom at the Fermi level.", "The resistivity times λ is 9.47 × 10⁻¹⁶ Ω m² in the ab plane and 16.7 along c, with a harmonic mean of 11.1."]}, "run_times": {"this_property": ["r²SCAN single point with band energies, 3 runs (5 atoms, 512 k-points): from 15 s (bands at 89 k-points) to 31 s (bands at 320 k-points) on 4 vCPUs (AMD EPYC), summing to 69 s.", "BoltzTraP2, band interpolation and Boltzmann transport, 2 runs (5 atoms, 5 bands): 7 s (89 irreducible k-points) and 8 s (210 irreducible k-points) on 4 vCPUs (AMD EPYC).", "Together these used 5.6 vCPU-minutes."]}}